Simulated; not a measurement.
{"series": "surface segregation, as the crystal changes (dopant: P; face: (001)-2×1; cover: Cl)", "what_changes": "the crystal", "about": "These values are gathered from the members' own records, and the series may have further members that aren't given here. A pair of members is compared in the methods that have both. The methods disagree on it if two put it in opposite orders, each by more than any stated margin, and it's otherwise too close to tell if one is within that margin. Signs are counted likewise. A percentage is null where the mean size is within the margin. Agreement between methods doesn't show that they're right.", "quantities": [{"quantity": "the segregation energy from a deep layer to the lowest site in the outermost layer of the atoms that it replaces, with any cover left in place, in eV", "methods_and_checks": ["Plane-wave PAW DFT on slabs in the DFT code, with no zero-point terms. The structures were relaxed with r²SCAN+rVV10, and any other method is a single point on those. This sort of step missed our check against measurements. Against 6 measured segregation enthalpies on Si(001) and Ge(001), r²SCAN+rVV10 was off by 0.29 eV on average (53% of their mean size), and too low in 4. On the same structures the error was 0.30 eV (53%) in HSE06-D3(BJ), 0.26 eV (47%) in rev-vdW-DF2, 0.28 eV (51%) in RPBE. Of 9 differences over 0.3 eV between those cases, r²SCAN+rVV10 had the right sign in 8, and was off by 0.39 eV (72%) on average. The references are all one laboratory's, from growth that may not have reached equilibrium, and no compound was checked. RPBE has no dispersion term, so can put a state that dispersion binds, as it does a large adsorbed molecule, far too high. The methods' agreement is therefore also counted without it. "], "members": [{"member": "Ge, in a cell of four dimers", "note": "The program warned of one of its states in HSE06-D3(BJ).", "r²SCAN+rVV10": 0.21, "HSE06-D3(BJ)": 0.21, "rev-vdW-DF2": 0.16, "RPBE": 0.18}, {"member": "Si", "note": "The program warned of one of its states in HSE06-D3(BJ).", "r²SCAN+rVV10": 0.79, "HSE06-D3(BJ)": 0.67, "rev-vdW-DF2": 0.8, "RPBE": 0.85}], "agreement": {"margin": 0.03, "all methods but RPBE": {"on_each_member's_sign": {"agree": 2, "disagree": 0}, "on_each_pair's_order": {"agree": 1, "disagree": 0}}, "all methods": {"on_each_member's_sign": {"agree": 2, "disagree": 0}, "on_each_pair's_order": {"agree": 1, "disagree": 0}}, "HSE06-D3(BJ) against r²SCAN+rVV10": {"on_each_member's_sign": {"agree": 2, "disagree": 0}, "on_each_pair's_order": {"agree": 1, "disagree": 0}, "mean_difference": -0.06, "mean_absolute_difference_as_percent_of_the_mean_size": 12.0, "mean_absolute_difference_in_changes_between_members_as_percent_of_their_mean_size": 20.7}, "rev-vdW-DF2 against r²SCAN+rVV10": {"on_each_member's_sign": {"agree": 2, "disagree": 0}, "on_each_pair's_order": {"agree": 1, "disagree": 0}, "mean_difference": -0.02, "mean_absolute_difference_as_percent_of_the_mean_size": 6.0, "mean_absolute_difference_in_changes_between_members_as_percent_of_their_mean_size": 10.3}, "RPBE against r²SCAN+rVV10": {"on_each_member's_sign": {"agree": 2, "disagree": 0}, "on_each_pair's_order": {"agree": 1, "disagree": 0}, "mean_difference": 0.015, "mean_absolute_difference_as_percent_of_the_mean_size": 9.0, "mean_absolute_difference_in_changes_between_members_as_percent_of_their_mean_size": 15.5}}}, {"quantity": "the segregation energy from a deep layer to the lowest site in the second outermost layer of the atoms that it replaces, with any cover left in place, in eV", "methods_and_checks": ["Plane-wave PAW DFT on slabs in the DFT code, with no zero-point terms. The structures were relaxed with r²SCAN+rVV10, and any other method is a single point on those. This sort of step missed our check against measurements. Against 6 measured segregation enthalpies on Si(001) and Ge(001), r²SCAN+rVV10 was off by 0.29 eV on average (53% of their mean size), and too low in 4. On the same structures the error was 0.30 eV (53%) in HSE06-D3(BJ), 0.26 eV (47%) in rev-vdW-DF2, 0.28 eV (51%) in RPBE. Of 9 differences over 0.3 eV between those cases, r²SCAN+rVV10 had the right sign in 8, and was off by 0.39 eV (72%) on average. The references are all one laboratory's, from growth that may not have reached equilibrium, and no compound was checked. RPBE has no dispersion term, so can put a state that dispersion binds, as it does a large adsorbed molecule, far too high. The methods' agreement is therefore also counted without it. "], "members": [{"member": "Ge, in a cell of four dimers", "note": "The program warned of one of its states in HSE06-D3(BJ).", "r²SCAN+rVV10": -0.25, "HSE06-D3(BJ)": -0.24, "rev-vdW-DF2": -0.29, "RPBE": -0.31}, {"member": "Si", "note": "The program warned of one of its states in HSE06-D3(BJ).", "r²SCAN+rVV10": -0.11, "HSE06-D3(BJ)": -0.18, "rev-vdW-DF2": -0.06, "RPBE": -0.01}], "agreement": {"margin": 0.03, "all methods but RPBE": {"on_each_member's_sign": {"agree": 2, "disagree": 0}, "on_each_pair's_order": {"agree": 1, "disagree": 0}}, "all methods": {"on_each_member's_sign": {"agree": 1, "disagree": 0, "too_close_to_tell": 1}, "on_each_pair's_order": {"agree": 1, "disagree": 0}}, "HSE06-D3(BJ) against r²SCAN+rVV10": {"on_each_member's_sign": {"agree": 2, "disagree": 0}, "on_each_pair's_order": {"agree": 1, "disagree": 0}, "mean_difference": -0.03, "mean_absolute_difference_as_percent_of_the_mean_size": 22.2, "mean_absolute_difference_in_changes_between_members_as_percent_of_their_mean_size": 57.1}, "rev-vdW-DF2 against r²SCAN+rVV10": {"on_each_member's_sign": {"agree": 2, "disagree": 0}, "on_each_pair's_order": {"agree": 1, "disagree": 0}, "mean_difference": 0.005, "mean_absolute_difference_as_percent_of_the_mean_size": 25.0, "mean_absolute_difference_in_changes_between_members_as_percent_of_their_mean_size": 64.3}, "RPBE against r²SCAN+rVV10": {"on_each_member's_sign": {"agree": 1, "disagree": 0, "too_close_to_tell": 1}, "on_each_pair's_order": {"agree": 1, "disagree": 0}, "mean_difference": 0.02, "mean_absolute_difference_as_percent_of_the_mean_size": 44.4, "mean_absolute_difference_in_changes_between_members_as_percent_of_their_mean_size": 114.3}}}, {"quantity": "the segregation energy from a deep layer to a bare top site, whose covering atom goes to the gas as half a molecule, in eV", "methods_and_checks": ["Plane-wave PAW DFT on slabs in the DFT code, with no zero-point terms. The structures were relaxed with r²SCAN+rVV10, and any other method is a single point on those. This sort of step missed our check against measurements. Against 6 measured segregation enthalpies on Si(001) and Ge(001), r²SCAN+rVV10 was off by 0.29 eV on average (53% of their mean size), and too low in 4. On the same structures the error was 0.30 eV (53%) in HSE06-D3(BJ), 0.26 eV (47%) in rev-vdW-DF2, 0.28 eV (51%) in RPBE. Of 9 differences over 0.3 eV between those cases, r²SCAN+rVV10 had the right sign in 8, and was off by 0.39 eV (72%) on average. The references are all one laboratory's, from growth that may not have reached equilibrium, and no compound was checked. RPBE has no dispersion term, so can put a state that dispersion binds, as it does a large adsorbed molecule, far too high. The methods' agreement is therefore also counted without it. "], "members": [{"member": "Ge, in a cell of four dimers", "note": "The program warned of one of its states in HSE06-D3(BJ).", "r²SCAN+rVV10": 0.66, "HSE06-D3(BJ)": 0.55, "rev-vdW-DF2": 0.75, "RPBE": 0.39}, {"member": "Si", "note": "The program warned of one of its states in HSE06-D3(BJ).", "r²SCAN+rVV10": 1.07, "HSE06-D3(BJ)": 0.97, "rev-vdW-DF2": 1.01, "RPBE": 0.64}], "agreement": {"margin": 0.03, "all methods but RPBE": {"on_each_member's_sign": {"agree": 2, "disagree": 0}, "on_each_pair's_order": {"agree": 1, "disagree": 0}}, "all methods": {"on_each_member's_sign": {"agree": 2, "disagree": 0}, "on_each_pair's_order": {"agree": 1, "disagree": 0}}, "HSE06-D3(BJ) against r²SCAN+rVV10": {"on_each_member's_sign": {"agree": 2, "disagree": 0}, "on_each_pair's_order": {"agree": 1, "disagree": 0}, "mean_difference": -0.105, "mean_absolute_difference_as_percent_of_the_mean_size": 12.1, "mean_absolute_difference_in_changes_between_members_as_percent_of_their_mean_size": 2.4}, "rev-vdW-DF2 against r²SCAN+rVV10": {"on_each_member's_sign": {"agree": 2, "disagree": 0}, "on_each_pair's_order": {"agree": 1, "disagree": 0}, "mean_difference": 0.015, "mean_absolute_difference_as_percent_of_the_mean_size": 8.7, "mean_absolute_difference_in_changes_between_members_as_percent_of_their_mean_size": 36.6}, "RPBE against r²SCAN+rVV10": {"on_each_member's_sign": {"agree": 2, "disagree": 0}, "on_each_pair's_order": {"agree": 1, "disagree": 0}, "mean_difference": -0.35, "mean_absolute_difference_as_percent_of_the_mean_size": 40.5, "mean_absolute_difference_in_changes_between_members_as_percent_of_their_mean_size": 39.0}}}]}